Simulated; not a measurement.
{"formula": "Tl2Bi2US6", "space_group": "C2/m", "property": "effective masses", "method": {"name": "r²SCAN+rVV10 without spin–orbit coupling or phonons, as the bare bands' conductivity masses, averaged over each edge's carriers at 300 K", "program": "The DFT code and BoltzTraP2 26.3.1"}, "notes": ["A carrier's mass is the harmonic mean over directions.", "The distance to the next band is the least at one k-point, among the states within 0.1 eV of the edge.", "The moments are held in their order, which a real crystal may have lost at 300 K. Another order, even of nearly the same energy, can halve or double a heavy mass.", "In reality an actinide's 5f bands are much changed by spin–orbit coupling and by correlation, which are left out, so the figures for any edge that is made of them are only a rough guide.", "The remaining notes are on the crystal's structure and ground state.", "A partly filled 5f shell has several states in r²SCAN, and a calculation can end in one that is up to 0.1 eV per atom above the lowest, with another gap and another ranking of the magnetic orders.", "The ground state's moments on uranium are the spins alone, without the orbital moments that spin–orbit coupling brings. The real moments on uranium, and their order, may be quite different, or they may vanish.", "r²SCAN puts the filled 5f levels of uranium too high and the empty ones too low, so the real gap may be much wider than r²SCAN's.", "The ground state's two gaps alone don't show whether spin–orbit coupling has inverted the bands.", "With spin–orbit coupling a gap in r²SCAN+rVV10 is usually too narrow, unless the bands are inverted, so it needn't be nearer the real one than the gap without.", "r²SCAN+rVV10 can choose the wrong magnetic order, or give one to a crystal that really has none."], "caution": "Some of these results are doubtful; see the notes after them.", "values": {"electron_mass_mₑ": 6.5, "electron_masses_by_direction_mₑ": {"at 14° from the normal to the bc plane": 5.0, "at 14° from c": 7.5, "along b": 8.0}, "electron_density_of_states_mass_mₑ": 5.7, "effective_density_of_conduction_states_at_300_K_per_cm3": 3.4e+20, "distance_to_the_next_conduction_band_of_its_spin_eV": 0.0, "hole_mass_mₑ": 12, "hole_masses_by_direction_mₑ": {"at 7° from a": 5.1, "along b": 29, "at 7° from the normal to the ab plane": 42}, "hole_density_of_states_mass_mₑ": 7.7, "effective_density_of_valence_states_at_300_K_per_cm3": 5.4e+20, "distance_to_the_next_valence_band_of_its_spin_eV": 0.0}, "structure": {"cell": {"a": 7.04, "b": 12.177, "c": 7.763, "beta": 108}, "sites": [["Tl", "4g", 0, 0.1692, 0], ["Bi", "4h", 0, 0.3323, 0.5], ["U", "2c", 0, 0, 0.5], ["S", "4i", 0.2509, 0, 0.2948], ["S", "8j", 0.2311, 0.1614, 0.7047]], "relaxed_in": "r²SCAN+rVV10", "starting_structure": "a calculated one from the Alexandria database"}, "ground_state": {"method": "r²SCAN+rVV10", "program": "dft", "energy_above_hull_meV_per_atom": 28, "magnetic_order": "antiferromagnetic", "kind_of_order_is_decided_in_this_method": false}, "notes_on_the_results": {"notes": ["Spin–orbit coupling, which is left out, takes much of r²SCAN+rVV10's gap, so the real masses may be far from these, and even several times lighter.", "The gap of these bands, 0.96 eV, is well under HSE06's, 2.15, so their edges may be other states than the real ones, or have other shapes.", "The magnetic cell is twice as large as the crystal's primitive cell. That folds the bands, so the next band can be the same one, brought from another wavevector.", "The interpolation failed our checks on a uniform k-mesh of 90 points, so these masses are from one of 240, with any finer points near the band edges.", "The remaining notes are on the crystal's structure and ground state.", "The magnetic order is undecided, since the lowest states are too close to rank with confidence. The spins lie 7.0 Å or more apart and hardly couple, so they would be paramagnetic at all but the lowest temperatures.", "The gap depends on the order: in r²SCAN+rVV10 and on the same k-points, another state, with a net moment of 2.0 μB per formula unit, has a gap that is 0.07 eV narrower."], "on_the_method": {"known_error": "We have no test on magnets or on bands as narrow as its electrons' and holes', whose masses depend strongly on the functional, and whose real carriers often hop as small polarons."}}, "run_times": {"this_property": ["r²SCAN+rVV10 single point with band energies, 12 runs (22 atoms, 80 k-points, spin-polarised): from 73 s (bands at 32 k-points) to 7.1 min (bands at 518 k-points) on 16 vCPUs (Intel Xeon), summing to 37 min.", "BoltzTraP2, band interpolation and Boltzmann transport (22 atoms, 14 bands, 261 irreducible k-points): 5 s on 4 vCPUs (AMD EPYC).", "BoltzTraP2, band interpolation and Boltzmann transport (22 atoms, 14 bands, 1,206 irreducible k-points): 49 s on 32 vCPUs (AMD EPYC).", "Together these used 10 vCPU-hours."]}}